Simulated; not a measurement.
{"material": "amorphous Ti₆₁Ta₂₈Nb₆Ba₅ oxide", "family": "optical oxide films and glasses", "design": {"base": "Ti", "second": "Ta", "second_percent": 28, "third": "Ba", "third_percent": 5, "fourth": "Nb", "fourth_percent": 6}, "nominal_atomic_percent": {"Ba": 1.6, "Nb": 1.92, "O": 67.95, "Ta": 8.97, "Ti": 19.55}, "method": "One cell of this glass, which learned potentials quenched from the melt and DFT then relaxed. One cell's values scatter about the glass's. Springs kept the hot anions from pairing. So fast a quench leaves more disorder than a real glass has, and the composition may really crystallise or unmix. VASP then calculated the cells in r²SCAN+rVV10 at one k-point, without spin. A cell counts as relaxed if no force is over 0.15 eV/Å. A learned potential proposes how the ions follow a strain or a field, and directions in which it slides are pinned. That can leave one cell's modulus a fifth too high. The moduli are Voigt's averages, an upper bound. Neighbours are counted within 1.32 times the cation's usual distance to its three nearest anions, and their means are over the cations. The mean bond length averages each kind of bond's median. The formation energy is from the elements' crystals and molecules, whose runs had their own cutoff and k-meshes, with no correction. The electrons' responses are plain r²SCAN's. The spectrum is of independent electrons on a finer mesh, with the empty bands raised by HSE06's shift. Tauc's line is fitted where α is 30,000 to 200,000 per cm, and no gap is given where it ends well below the cells' lowest transitions. The index is at 633 nm, from ε∞ in a finite field, with that spectrum's dispersion.", "check_against_measurements": {"summary": "Against measurements on dense films and bulk glasses of oxides and oxynitrides, this method's mean error, and its root-mean-square error in a change, were: density 1% low and 5% (45 cases); Young's modulus 18% low and 21% (29 cases); index 1% high and 3% (34 cases); dielectric constant κ 3% low and 37% (76 cases); Tauc gap 13% low and 23% (31 cases, and 1 with no value). Over amorphous materials of all sorts, they were 1% high and 2% for 50 bond lengths, and 1% high and 13% for 53 coordination numbers. No formation energy or thermal conductivity was compared.", "properties": {"density": {"bar": "met", "least_change_taken_as_resolved": "12%"}, "Young's modulus": {"bar": "missed, with an error in a change of 21% (23% among films), against a bar of 11% and 64% for predicting no change", "least_change_taken_as_resolved": "26%"}, "refractive index": {"bar": "missed, with an error in a change of 4.1% among films, against a bar of 3.5% and 19% for predicting no change", "least_change_taken_as_resolved": "7%"}, "dielectric constant κ": {"bar": "missed, with an error in a change of 37% (45% among films), against a bar of 15% and 90% for predicting no change", "least_change_taken_as_resolved": "57%"}, "Tauc gap": {"bar": "missed, with an error in a change of 23%, against a bar of 9% and 39% for predicting no change", "least_change_taken_as_resolved": "26%"}, "mean bond length": {"bar": "missed, with an error in a change of 2.7% among films, against a bar of 2% and 22% for predicting no change", "least_change_taken_as_resolved": "4%"}, "mean coordination number": {"bar": "missed, with an error in a change of 13% (15% among films), against a bar of 10% and 69% for predicting no change", "least_change_taken_as_resolved": "17%"}}}, "atoms_in_the_cell": {"Ba": 1, "Nb": 2, "O": 69, "Ta": 10, "Ti": 19}, "density_g_per_cm3": 5.432, "youngs_modulus_gpa": 110.763, "mean_coordination": 5.969, "mean_bond_length_angstrom": 2.002, "formation_energy_ev_per_atom": -3.188, "static_dielectric_constant": 23.8, "refractive_index": 2.269, "tauc_gap_ev": 4.172, "bulk_modulus_gpa": 88.149, "shear_modulus_gpa": 42.912, "electronic_dielectric_constant": 4.881, "hse06_gap_between_levels_at_gamma_ev": 4.11, "failures": [], "structure_from_the_learned_potential": {"cubic_cell_side_angstrom": 10.849, "positions_angstrom": {"Ba": [[9.538, 0.984, 5.931]], "Nb": [[8.63, 4.239, 7.962], [9.865, 3.564, 2.623]], "O": [[10.188, 0.302, 8.9], [9.961, 2.749, 8.687], [7.215, 8.988, 10.792], [1.279, 1.048, 5.795], [3.438, 1.148, 10.06], [4.492, 2.932, 3.207], [1.686, 8.999, 4.556], [5.475, 2.311, 8.466], [6.614, 4.624, 7.715], [9.192, 8.98, 7.51], [3.709, 9.189, 6.377], [4.326, 3.869, 6.378], [3.515, 5.698, 3.953], [6.792, 1.328, 2.103], [9.974, 8.852, 10.502], [5.482, 3.236, 0.469], [1.095, 6.619, 3.148], [2.572, 2.28, 1.873], [4.926, 7.203, 0.611], [1.097, 2.492, 10.312], [6.141, 7.248, 3.262], [10.354, 8.778, 2.086], [6.936, 7.988, 6.008], [4.293, 4.815, 9.006], [1.751, 5.419, 8.248], [10.514, 4.536, 7.158], [0.333, 0.341, 0.503], [3.094, 5.21, 1.616], [5.05, 10.277, 1.718], [6.128, 7.541, 8.642], [2.269, 3.322, 4.765], [9.828, 2.036, 3.487], [8.631, 9.58, 4.886], [6.86, 5.475, 10.258], [8.065, 6.832, 0.885], [0.27, 7.311, 8.432], [2.343, 10.253, 1.595], [7.876, 4.16, 1.933], [7.693, 9.482, 2.301], [1.297, 5.202, 10.471], [9.648, 3.074, 0.655], [8.392, 7.173, 4.092], [5.626, 9.802, 4.314], [1.6, 7.42, 0.695], [7.799, 3.418, 9.596], [0.995, 9.705, 7.15], [0.92, 4.038, 2.543], [5.955, 1.622, 5.649], [3.572, 8.069, 3.066], [3.658, 0.904, 6.927], [8.118, 3.069, 6.553], [6.904, 3.458, 4.107], [4.728, 6.627, 6.725], [1.464, 9.08, 9.776], [6.038, 0.469, 10.196], [4.108, 9.641, 9.234], [3.491, 0.186, 4.426], [8.527, 6.225, 7.171], [1.923, 3.06, 7.779], [6.624, 5.411, 5.352], [10.664, 7.29, 5.643], [5.734, 10.295, 7.432], [8.515, 0.539, 0.256], [3.255, 7.267, 8.666], [9.195, 4.784, 3.932], [9.724, 5.092, 9.535], [5.79, 5.094, 2.444], [2.118, 6.19, 6.032], [10.095, 5.512, 1.287]], "Ta": [[6.116, 3.016, 2.306], [4.421, 6.419, 2.338], [2.155, 1.208, 0.51], [10.713, 9.413, 8.604], [8.925, 8.03, 5.882], [5.816, 3.775, 9.548], [0.804, 9.206, 0.844], [0.679, 3.856, 9.054], [3.553, 5.321, 7.307], [7.411, 5.527, 3.639]], "Ti": [[1.036, 5.641, 1.479], [3.883, 9.937, 2.965], [9.816, 1.451, 10.435], [0.447, 6.176, 6.937], [8.63, 4.883, 0.166], [4.832, 0.53, 8.875], [7.064, 8.772, 3.858], [2.527, 2.251, 6.273], [4.547, 8.582, 7.946], [5.032, 0.039, 5.821], [6.301, 3.385, 5.912], [6.629, 6.526, 7.031], [1.751, 6.998, 9.594], [2.198, 7.175, 4.33], [6.436, 7.303, 10.509], [2.851, 3.795, 3.172], [8.746, 8.495, 1.044], [6.746, 10.736, 0.867], [2.196, 10.163, 5.794]]}}, "structure_relaxed_by_dft": {"cubic_cell_side_angstrom": 10.822, "positions_angstrom": {"Ba": [[9.51, 0.991, 5.906]], "Nb": [[8.609, 4.23, 7.948], [9.848, 3.532, 2.618]], "O": [[10.141, 0.307, 8.862], [9.934, 2.741, 8.656], [7.193, 8.956, 10.759], [1.288, 1.062, 5.781], [3.44, 1.179, 10.018], [4.47, 2.908, 3.226], [1.698, 9.011, 4.52], [5.5, 2.299, 8.411], [6.594, 4.616, 7.712], [9.137, 8.952, 7.511], [3.69, 9.136, 6.334], [4.325, 3.837, 6.357], [3.523, 5.702, 3.957], [6.787, 1.306, 2.11], [9.951, 8.821, 10.481], [5.465, 3.203, 0.475], [1.11, 6.617, 3.159], [2.565, 2.288, 1.869], [4.893, 7.189, 0.596], [1.088, 2.476, 10.27], [6.124, 7.217, 3.244], [10.308, 8.761, 2.1], [6.891, 7.957, 5.987], [4.259, 4.779, 8.988], [1.728, 5.429, 8.238], [10.495, 4.518, 7.13], [0.339, 0.337, 0.498], [3.076, 5.185, 1.627], [5.043, 10.244, 1.709], [6.109, 7.515, 8.619], [2.242, 3.346, 4.77], [9.829, 1.999, 3.473], [8.586, 9.561, 4.882], [6.836, 5.45, 10.239], [8.036, 6.802, 0.893], [0.257, 7.303, 8.412], [2.341, 10.235, 1.595], [7.857, 4.143, 1.926], [7.664, 9.453, 2.292], [1.298, 5.188, 10.457], [9.62, 3.054, 0.656], [8.366, 7.151, 4.091], [5.608, 9.768, 4.303], [1.606, 7.408, 0.706], [7.786, 3.403, 9.573], [0.993, 9.681, 7.124], [0.918, 4.037, 2.545], [5.968, 1.599, 5.631], [3.58, 8.062, 3.055], [3.647, 0.886, 6.903], [8.109, 3.079, 6.526], [6.892, 3.437, 4.098], [4.707, 6.589, 6.716], [1.455, 9.069, 9.761], [6.011, 0.453, 10.162], [4.053, 9.638, 9.174], [3.503, 0.214, 4.414], [8.504, 6.206, 7.159], [1.952, 3.1, 7.753], [6.597, 5.38, 5.348], [10.634, 7.289, 5.626], [5.721, 10.249, 7.406], [8.499, 0.525, 0.253], [3.254, 7.248, 8.65], [9.175, 4.761, 3.924], [9.712, 5.079, 9.515], [5.765, 5.065, 2.442], [2.111, 6.186, 6.022], [10.074, 5.498, 1.291]], "Ta": [[6.097, 2.993, 2.314], [4.419, 6.415, 2.333], [2.16, 1.21, 0.503], [10.684, 9.384, 8.577], [8.89, 8.003, 5.88], [5.796, 3.758, 9.531], [0.803, 9.185, 0.864], [0.674, 3.868, 9.041], [3.522, 5.285, 7.29], [7.391, 5.499, 3.626]], "Ti": [[1.048, 5.639, 1.487], [3.865, 9.929, 2.949], [9.801, 1.443, 10.389], [0.436, 6.17, 6.91], [8.613, 4.875, 0.187], [4.815, 0.539, 8.833], [7.049, 8.744, 3.855], [2.54, 2.267, 6.252], [4.545, 8.582, 7.896], [5.038, 0.045, 5.78], [6.29, 3.384, 5.912], [6.594, 6.498, 7.018], [1.756, 6.998, 9.572], [2.218, 7.18, 4.335], [6.41, 7.279, 10.477], [2.848, 3.796, 3.165], [8.726, 8.468, 1.042], [6.743, 10.71, 0.858], [2.195, 10.164, 5.78]]}}, "run_times": ["melt and quench on the learned potential PET-MAD-S 1.6 (with VASP's single points, to correct its pressure), 6 runs (96 to 101 atoms): 7,878 to 14,423 s each on 4 vCPUs (AMD EPYC).", "r²SCAN+rVV10 relaxation in VASP, 6 runs (96 to 101 atoms): 752 to 3,293 s each on 16 vCPUs (AMD EPYC, Intel Xeon).", "r²SCAN response to a field in VASP, 4 runs (96 to 101 atoms): 1,645 to 3,987 s each on 16 vCPUs (AMD EPYC, Intel Xeon).", "r²SCAN+rVV10 force constants in VASP, 4 runs (96 to 101 atoms): 607 to 1,982 s each on 16 vCPUs (AMD EPYC, Intel Xeon).", "r²SCAN+rVV10 elastic constants in VASP, 6 runs (96 to 101 atoms): 1,092 to 4,183 s each on 16 vCPUs (AMD EPYC, Intel Xeon).", "HSE06 levels in VASP, 4 runs (96 to 101 atoms): 340 to 392 s each on 16 vCPUs (AMD EPYC, Intel Xeon).", "r²SCAN optical spectrum in VASP, 4 runs (96 to 101 atoms): 972 to 1,269 s each on 16 vCPUs (AMD EPYC)."]}